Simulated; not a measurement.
{"material": "Fm-3m Ni(100) on R32 Ni₃S₂(10-11)", "family": "joints between two conductors", "design": {"substrate": "Ni3S2", "film": "Ni", "fit": 1}, "method": "One abrupt interface between two stoichiometric slabs in vacuum, at 0 K, with the film strained to the substrate. Indices are on the axes of each space group's standard setting. Each crystal was relaxed beforehand in r²SCAN+rVV10 in VASP. The learned potential PET-MAD ranked its faces and endings, and with D3 chose the arrangement, and but for magnetic metals and some other magnets set the film's thinning and inner displacements and each slab's far face, which DFT holds as they are. r²SCAN+rVV10 in our DFT code (PAW, 480 eV, dipole correction) relaxed up to 6 Å on each side of the interface, and the same atoms of each slab alone, for up to three pairs of endings. The values are those of the pair with the highest work of separation less the cost of its two cuts, which is the potential's less what the bare slabs gain in DFT.", "check_against_measurements": {"summary": "The works were compared with published values for 30 pairs. The 6 pairs of solid elements, whose values rest on estimated surface energies, were 0.27 J/m² off (root mean square), but the 24 of a metal on a carbide, nitride or boride, mostly measured as liquid drops and then raised by 28% (the median by which the solid metals' calculated surface energies exceed their liquids' measured surface tensions), were 1.3 J/m² too high on average, and their differences hardly beat predicting none (1.15 against 1.26 J/m²). The work functions of 41 faces, nearly all of elements, were 0.31 eV off, and 0.11 eV too low on average. Works between other compounds, and the distance, are unchecked. About a fifth of the library was added after this comparison: most of its magnets, ordered alloys and semimetals, every crystal of over 24 atoms, and those with Pr, Nd or a noble gas.", "properties": {"work of separation": {"bar": "missed, with an error in a change of 1.18 J/m², against a bar of 0.45 and 1.44 for predicting no change", "least_change_taken_as_resolved": "1.45 J/m²"}, "contact potential": {"bar": "missed, with an error in a change of 0.41 eV, against a bar of 0.30 and 0.82 for predicting no change", "least_change_taken_as_resolved": "0.45 eV"}}}, "warnings": ["Nothing tests how far the two crystals would react in time, or whether this interface could be grown. Other faces, endings or oxygen contents can give very different values."], "substrate": {"formula": "Ni3S2", "space_group": "R32", "lattice_lengths_A": [5.659, 5.659, 7.032], "face": "(10-11)", "cells_in_the_ending": 1, "outer_planes_before_relaxing": "NiS, Ni at 1.0 Å, NiS at 2.0 Å", "on_the_relaxed_bare_face": "each element's outermost atom lies at a depth of 0.0 Å for S and 0.1 Å for Ni", "bare_work_function_eV": 4.7}, "film": {"formula": "Ni", "space_group": "Fm-3m", "lattice_lengths_A": [3.469, 3.469, 3.469], "face": "(100)", "cells_in_the_ending": 1, "outer_planes_before_relaxing": "Ni, Ni at 1.7 Å", "note": "The lattice lengths are the unstrained crystal's, and the bare levels the strained film's.", "bare_work_function_eV": 4.96}, "fit": "5 cells of Ni(100) on 2 of Ni₃S₂(10-11), with [031] along [1-210], in 32.3 Å² and 65 atoms; the film is strained by +4.2% and +3.2% in the plane and −4.0% along its normal", "values": {"work_of_separation_J_per_m2": 2.86, "shortest_distance_across_A": 2.16, "contact_potential_eV": 0.26}, "standard_errors": {}, "definitions": {"work_of_separation_J_per_m2": "The energy to part the interface into two relaxed slabs, with the film still strained.", "shortest_distance_across_A": "The shortest distance between an atom of the substrate and one of the film.", "contact_potential_eV": "The film's work function less the substrate's, on the bare faces that join."}, "search": ["the learned potential PET-MAD, with D3's dispersion, relaxed 32 placings, and has a work of separation of 3.29 J/m² for this one", "Ni₃S₂ ends, before relaxing and in one cell of its face, in NiS, Ni at 1.0 Å, NiS at 2.0 Å", "in the search, ferromagnetic Ni kept its bulk's structure throughout"], "other_endings": [], "bonding": "shortest distance across 2.16 Å (Ni–S, the film's atom first); contacts within 1.17 times their covalent radii and 0.7 Å of both atoms' shortest: Ni–S 12.4 per nm² at 2.16–2.27 Å, Ni–Ni 21.6 per nm² at 2.31–2.88 Å", "structure": {"cell_A": [[-3.982, 4.021, 0.0], [-4.06, -4.021, 0.0], [0.0, 0.0, 35.84]], "symbols": "Ni S Ni S Ni Ni S Ni S Ni Ni S Ni S Ni Ni S Ni S Ni Ni S Ni S Ni Ni S Ni S Ni Ni Ni Ni Ni Ni Ni Ni Ni Ni Ni Ni Ni Ni Ni Ni Ni Ni Ni Ni Ni Ni Ni Ni Ni Ni Ni Ni Ni Ni Ni Ni Ni Ni Ni Ni", "substrate_atoms": 30, "positions_from_the_learned_potential_A": [[-1.01, 0.22, 7.11], [-3.01, 1.05, 6.98], [-6.98, -0.95, 7.97], [-4.96, -0.92, 9.0], [-3.9, 1.11, 9.07], [-0.97, 0.04, 11.0], [-2.95, 1.04, 11.05], [-6.99, -0.99, 12.03], [-5.0, -0.99, 12.99], [-3.99, 1.05, 13.05], [-0.99, 0.04, 15.05], [-3.07, 1.01, 15.06], [-3.01, 2.93, 16.19], [-5.08, -1.07, 17.07], [-3.81, -2.93, 17.02], [-5.03, 0.22, 7.11], [-3.05, -2.97, 6.98], [-2.96, -0.95, 7.97], [-0.94, -0.92, 9.0], [-3.94, -2.91, 9.07], [-4.99, 0.04, 11.0], [-6.98, 1.04, 11.05], [-2.97, -0.99, 12.03], [-0.97, -0.96, 13.04], [-4.02, -2.97, 13.04], [-5.12, -0.07, 14.95], [-3.02, -2.99, 15.01], [-3.0, -0.91, 16.08], [-1.05, -0.9, 17.11], [-4.39, 1.01, 16.94], [-0.79, 0.29, 28.86], [-3.23, -2.93, 27.2], [-0.79, 0.29, 25.53], [-3.23, -2.93, 23.87], [-0.79, 0.29, 22.2], [-3.23, -2.93, 20.54], [-0.79, 0.29, 18.87], [-4.02, -1.32, 28.86], [-2.41, -0.52, 27.2], [-4.02, -1.32, 25.53], [-2.41, -0.52, 23.87], [-4.02, -1.32, 22.2], [-2.41, -0.52, 20.54], [-4.02, -1.32, 18.87], [-6.43, -0.52, 28.86], [-4.81, 0.29, 27.2], [-6.43, -0.52, 25.53], [-4.81, 0.29, 23.87], [-6.43, -0.52, 22.2], [-4.81, 0.29, 20.54], [-6.43, -0.52, 18.87], [-5.6, 1.9, 28.86], [-3.98, 2.7, 27.2], [-5.6, 1.9, 25.53], [-3.98, 2.7, 23.87], [-5.6, 1.9, 22.2], [-3.98, 2.7, 20.54], [-5.6, 1.9, 18.87], [-3.2, 1.09, 28.86], [-5.64, -2.12, 27.2], [-3.2, 1.09, 25.53], [-5.64, -2.12, 23.87], [-3.2, 1.09, 22.2], [-5.64, -2.12, 20.54], [-3.2, 1.09, 18.87]], "relaxed_positions_A": [[-1.01, 0.22, 7.11], [-3.01, 1.05, 6.98], [-6.98, -0.95, 7.97], [-4.96, -0.92, 9.0], [-3.9, 1.11, 9.07], [-0.97, 0.04, 11.0], [-2.95, 1.04, 11.05], [-6.99, -0.99, 12.03], [-4.99, -0.99, 13.0], [-3.98, 1.05, 13.05], [-0.99, 0.06, 15.04], [-3.05, 1.01, 15.06], [-3.0, 2.93, 16.17], [-5.06, -1.06, 17.03], [-3.84, -2.94, 17.07], [-5.03, 0.22, 7.11], [-3.05, -2.97, 6.98], [-2.96, -0.95, 7.97], [-0.94, -0.92, 9.0], [-3.94, -2.91, 9.07], [-4.99, 0.04, 11.0], [-6.98, 1.04, 11.05], [-2.97, -0.99, 12.03], [-0.97, -0.96, 13.04], [-4.02, -2.98, 13.04], [-5.09, -0.04, 14.97], [-3.02, -2.98, 15.03], [-2.98, -0.94, 16.08], [-1.01, -0.9, 17.1], [-4.29, 0.99, 17.0], [-0.8, 0.29, 28.85], [-3.24, -2.93, 27.18], [-0.8, 0.29, 25.52], [-3.24, -2.93, 23.85], [-0.79, 0.29, 22.19], [-3.23, -2.94, 20.53], [-0.87, 0.26, 18.96], [-4.03, -1.32, 28.85], [-2.42, -0.52, 27.18], [-4.03, -1.32, 25.52], [-2.42, -0.52, 23.85], [-4.03, -1.33, 22.2], [-2.43, -0.55, 20.58], [-4.01, -1.3, 18.9], [-6.44, -0.52, 28.85], [-4.82, 0.29, 27.18], [-6.44, -0.52, 25.52], [-4.82, 0.29, 23.85], [-6.43, -0.51, 22.2], [-4.85, 0.29, 20.53], [-6.43, -0.49, 18.74], [-5.61, 1.9, 28.85], [-3.99, 2.7, 27.18], [-5.61, 1.9, 25.52], [-3.99, 2.7, 23.85], [-5.61, 1.89, 22.2], [-3.97, 2.71, 20.55], [-5.67, 1.88, 18.82], [-3.2, 1.09, 28.85], [-5.65, -2.12, 27.18], [-3.2, 1.09, 25.52], [-5.65, -2.12, 23.85], [-3.21, 1.09, 22.19], [-5.64, -2.1, 20.56], [-3.17, 1.09, 19.02]], "largest_force_eV_per_A": 0.051}, "run_times": ["structure search with the learned potential PET-MAD and D3 (65 atoms): 78 s on 16 vCPUs (Intel Xeon).", "r²SCAN+rVV10 relaxation of a slab in our DFT code, 3 runs (30 to 65 atoms): 70 to 346 s each on 16 vCPUs (AMD EPYC, Intel Xeon).", "r²SCAN+rVV10 single point of a slab in our DFT code, 3 runs (30 to 65 atoms): 55 to 293 s each on 16 vCPUs (AMD EPYC, Intel Xeon)."]}